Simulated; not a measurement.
{"formula": "K2LiSbO4", "space_group": "I-4", "property": "band gap", "method": {"name": "HSE06, without phonons or spin–orbit coupling, but for the values that name the coupling", "program": "dft", "known_error": "In our tests on crystals other than halides to which it gave 4 to 6 eV, HSE06 missed 14 measured band gaps by 0.4 eV on average, nearly always too narrow, and 28 edges of absorption by as much, either way."}, "notes": ["The change that spin–orbit coupling makes to the gap is from HSE06 made self-consistent with it."], "values": {"band_gap_eV": 4.66, "gap_type": "direct", "valence_top_at": "Γ", "conduction_bottom_at": "Γ", "least_direct_gap_eV": 4.66, "band_gap_with_spin_orbit_eV": 4.66, "least_direct_gap_with_spin_orbit_eV": 4.66}, "structure": {"cell": {"a": 5.862, "c": 7.554}, "sites": [["K", "2a", 0, 0, 0], ["K", "2c", 0, 0.5, 0.25], ["Li", "2b", 0, 0, 0.5], ["Sb", "2d", 0, 0.5, 0.75], ["O", "8g", 0.1419, 0.2695, 0.6149]], "relaxed_in": "r²SCAN", "starting_structure": "a calculated one from the Alexandria database"}, "ground_state": {"method": "r²SCAN", "program": "dft", "energy_above_hull_meV_per_atom": 41, "band_gap_eV": 3.6, "band_gap_with_spin_orbit_eV": 3.6, "magnetic_order": "none"}, "run_times": {"this_property": ["HSE06 single point with band energies, 2 runs (8 atoms): 9 s (3×3×3 k-mesh, bands at 1 k-point) and 14 s (4×4×4 k-mesh, bands at 3 k-points) on 16 vCPUs (Intel Xeon).", "HSE06+SOC single point with band energies (8 atoms, 3×3×3 k-mesh, bands at 1 k-point): 20 s on 16 vCPUs (Intel Xeon).", "Together these used 11 vCPU-minutes."]}}